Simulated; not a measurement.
{"title": "HF breaking the Si–Si dimer bond of (*O)(*Si)(*SiF)SiF, on Si(100)-(2×1), with one F on each dimer atom", "sort": "cleavage of a dimer bond", "process": "chemical etching, by neutral molecules or atoms in a vacuum, with no ions, light or solvent", "equation": "(*O)(*Si)(*SiF)SiF + HF(g) → (*O)(*Si)SiF₂ + *SiHF", "notation": "A star marks an atom that is bound to the rest of the solid, a dot a dangling bond, and (g) one molecule or atom in the gas.", "surface": "Si(100)-(2×1), with one F on each dimer atom. An O atom was put into one of the reacting atom's bonds to the solid.", "molecules": ["HF, hydrogen fluoride"], "series": [{"series": "A molecule breaks one of a surface atom's bonds (the proton's relay: none; the surface: Si(100)-(2×1), with one F on each dimer atom; the site: 1; the bond: to *SiF (a dimer bond); the atom's end groups: F; the atom's bonds to the solid: 3; the O atoms in its back bonds: 1)", "what_changes": "the etchant", "here": "HF"}, {"series": "A molecule breaks one of a surface atom's bonds (the etchant: HF; the proton's relay: none; the surface: Si(100)-(2×1), with one F on each dimer atom; the site: 1; the atom's end groups: F; the atom's bonds to the solid: 3; the O atoms in its back bonds: 1; the kind of bond: one to the solid)", "what_changes": "the bond", "here": "to *SiF (a dimer bond)"}, {"series": "A molecule breaks one of a surface atom's bonds (the etchant: HF; the proton's relay: none; the surface: Si(100)-(2×1), with one F on each dimer atom; the site: 1; the bond: to *SiF (a dimer bond); the atom's end groups: F; the atom's bonds to the solid: 3)", "what_changes": "the O atoms in its back bonds", "here": "1"}, {"series": "A molecule breaks one of a surface atom's bonds (the etchant: HX; the proton's relay: none; the surface: Si(100)-(2×1), with one X on each dimer atom; the site: 1; the bond: to *SiX (a dimer bond); the atom's end groups: X; the atom's bonds to the solid: 3; the O atoms in its back bonds: 1)", "what_changes": "the halogen X", "here": "F"}], "method": {"slab": "The slab was cut from the bulk crystal, with 7 atomic layers and an H-capped back. The lowest 2 layers and their H are held. For this record DFT relaxed all but the 32 held atoms of the slab's 81 (Si₅₆H₁₆OF₈), in a periodic cell of 10.87 by 10.87 Å at 90° (1.18 nm²) that is 25 Å high. The cell's sides and the held atoms' places were set beforehand, with our DFT code, another plane-wave PAW code.", "dft": "Plane-wave PAW DFT in VASP 6.6.1, with a cutoff of 500 eV, a 2×2 mesh of k-points shifted from Γ by 0.5 and 0.5 of a step, Gaussian smearing of 0.01 eV and a dipole correction. Each gas is one molecule in a box, at the same cutoff. The PAW datasets are VASP's F_GW_new, H_GW, O_GW_new and Si, whose projectors are applied in real space on slabs. Structures were converged on r²SCAN+rVV10's own forces, to 0.03 eV/Å unless a doubt says otherwise, by our optimiser, in which a learned potential only chooses the next point. Each energy is then a single point from a fresh start, with its total moment held at a whole number. Where a closed shell on a slab had orbitals that polarise easily, or a narrow gap, a start with opposed moments was tried too, and a triplet if that won, if the gap was narrow or, in r²SCAN+rVV10, if one atom had filled and empty levels close together. A molecule with a small gap was tried at other total moments. Other methods began from r²SCAN+rVV10's moments, and on a slab kept an open shell's total. The lowest state is given, and that search can miss a lower one. The values in HSE06-D3(BJ), rev-vdW-DF2 and RPBE are such single points on r²SCAN+rVV10's structures, and not those methods' own minima or saddles. RPBE has no dispersion term, so can put a state that dispersion binds, as it does a large adsorbed molecule, far too high. Short launches in RPBE start each run, seed its spins, and print the charges of r²SCAN+rVV10's orbitals, which they then hold still. Their energies and forces, of which VASP can warn, aren't used. HSE06's exact exchange is on VASP's coarser grid (PRECFOCK = Fast), which by an estimate puts about 1% of such cases off by 0.02 to 0.05 eV, or over 10% of a small value.", "search": "Paths were searched with the potential PET-MAD (PET-MAD-S 1.6, learned from r²SCAN without spin), with D3(BJ) added. From 1 choice of reacting atoms it relaxed 112 poses with the bonds half made, tried to climb from 16 of them to saddles, and drove the bonds from 10 other starts, and found 16 paths, repeats included. 2 of the lowest paths were then tried in DFT. The record gives one that runs downhill from the gas if there is one, and otherwise the lowest, preferring those without side reactions. Each saddle has a negative curvature in DFT, and was followed down on both sides. A lower path, or another reaction altogether, may exist. Any barrier between the gas and the path's start wasn't searched for in DFT. Beside those counts, a second search from 39 new starts, with another learned potential, offered DFT one further path. The lowest product was also sought by a second search, from new starts. DFT also relaxed an adsorbed form that an earlier search had met on this surface, for this step or another. That gave the adsorbed complex.", "clusters": "A value “on a cluster” is the slab's in HSE06-D3(BJ), plus the named method's less HSE06-D3(BJ)'s on H11F3OSi6, which is cut from each structure around the reacting atoms, with H on its 10 cut bonds. A gas is its own cluster. Those runs are PySCF's, all-electron and scalar-relativistic (X2C), with density fitting and no counterpoise correction. The functionals are in x2c-TZVPPall with added diffuse functions, and the VV10 and rVV10 terms are evaluated on densities that were converged without them. CCSD(T) is on restricted Hartree–Fock orbitals in x2c-TZVPPall, with a frozen core, and without the empty natural orbitals that MP2 and HSE06 hardly fill. MP2 adds those orbitals and the step to x2c-QZVPPall with diffuse functions, without extrapolating. Whatever the cluster leaves out, such as most of a molecule's binding by dispersion, stays the hybrid's. As a test of the cut, the change from r²SCAN+rVV10 to HSE06-D3(BJ) in the barrier differs by 0.06 eV between cluster and slab, or 4% of that value. In six steps of deposition, ωB97M-V's values on a cluster lay a mean 0.07 eV (6%) from its values on the whole slab in our DFT code, mostly binding more, and 0.19 eV (25%) for one adsorption.", "zero_point_terms": "They are harmonic, from the vibrations of 10 atoms at and around the reacting bonds, with all the others held. DFT's are from central differences of 0.03 Å, which soften the turning of an X–H, so that a free H₂'s or HF's reads up to about 200i cm⁻¹. "}, "known_errors": ["Where 17 saddles from the same search were set against experiments, mostly for small molecules on silicon and metals, r²SCAN+rVV10's energy from the gas was off by 0.38 eV on average (70% of their mean size), and too low in 16. Against seven measured activation energies of eliminations from silanes, halodisilanes and germanes in the gas, r²SCAN+rVV10 with zero-point terms was off by 0.18 eV on average (8%), and missed our mark on the changes between like reactions (0.28 eV off, or about 100% of their mean size). On those molecules ωB97M-V (7%) and CCSD(T) (5%) met our marks. The highest step of one atom's removal didn't predict the measured activation energies of eight whole etches of Si and SiO₂, and missed our mark. Three of those, all by halogens or their atoms, had a stage for which no path to a stable product was found, and the other five were off by 0.8 eV on average (about 80%). These checks, and any counts of repeated searches, are from calculations in our DFT code, another code. The quickest 26 of 28 steps that were searched afresh in both codes had the same sort of outcome, though in one a search found only a part of the path. Their r²SCAN+rVV10 barriers and other energies differed by a mean 0.018 eV (under 2%), and by at most 0.05 eV but for two reaction energies (0.13 and 0.28 eV), whose searches probably found different products. The other 2 weren't compared.", "In a random 44 steps with a whole barrier, a harder search from another seed moved that by a mean 0.04 eV (3%), and lowered no highest saddle by over 0.05 eV, but in two it found only a barrier 0.3 or 0.5 eV (5 or 48%) higher. Of eight with a partial or stray path, it lowered one by 1.05 eV (75% of those barriers' mean). Of 11 with no barrier, it gave a saddle in one. ", "Energies are electronic ones, extrapolated to no smearing, with no zero-point, thermal or entropy terms and no spin–orbit coupling. They hold for this slab and coverage, and the slab's size wasn't varied for this case."], "reacting_bonds": {"mechanism_searched": "The reacting Si atom gains F, and the Si atom from which it parts gains H.", "site_and_mechanism": "directly", "bonds_to_form": ["Si49–F82", "Si52–H83"], "bonds_to_break": ["F82–H83", "Si49–Si52"]}, "outcome": "One saddle was found on the path.", "values": [{"quantity": "barrier", "definition": "The energy of the saddle less that of the adsorbed complex. The path itself starts 0.07 eV above the latter, and no barrier between those two was calculated.", "eV": {"r²SCAN+rVV10": 1.63, "CCSD(T) on a cluster": 1.87, "HSE06-D3(BJ)": 1.68, "rev-vdW-DF2": 1.52, "RPBE": 1.49, "ωB97M-V on a cluster": 1.73}, "agreement": "The slab's 3 methods with dispersion span 0.16 eV, or 10% of r²SCAN+rVV10's value.", "zero_point_term_to_add_eV": {"r²SCAN+rVV10": -0.08}}, {"quantity": "saddle's energy from the gas", "definition": "The energy of the saddle less that of the reactants apart. It's negative where the saddle lies below the gas's level.", "eV": {"r²SCAN+rVV10": 1.16, "CCSD(T) on a cluster": 1.52, "HSE06-D3(BJ)": 1.33, "rev-vdW-DF2": 1.13, "RPBE": 1.46, "ωB97M-V on a cluster": 1.35}, "agreement": "The slab's 3 methods with dispersion agree on the sign, and span 0.20 eV, or 17% of r²SCAN+rVV10's value. RPBE, without dispersion, has the same sign as r²SCAN+rVV10.", "zero_point_term_to_add_eV": {"r²SCAN+rVV10": -0.03}}, {"quantity": "reverse barrier", "definition": "The energy of the saddle less that of the path's end.", "eV": {"r²SCAN+rVV10": 3.2, "CCSD(T) on a cluster": 3.51, "HSE06-D3(BJ)": 3.1, "rev-vdW-DF2": 2.89, "RPBE": 2.74, "ωB97M-V on a cluster": 3.36}, "agreement": "The slab's 3 methods with dispersion span 0.31 eV, or 10% of r²SCAN+rVV10's value.", "zero_point_term_to_add_eV": {"r²SCAN+rVV10": -0.07}}, {"quantity": "adsorption energy", "definition": "The energy of the adsorbed complex less that of the reactants apart. It's negative where the gas binds, before it reacts. Only places near the reacting sites were searched.", "eV": {"r²SCAN+rVV10": -0.47, "CCSD(T) on a cluster": -0.35, "HSE06-D3(BJ)": -0.36, "rev-vdW-DF2": -0.39, "RPBE": -0.02, "ωB97M-V on a cluster": -0.38}, "agreement": "The slab's 3 methods with dispersion agree on the sign, and span 0.11 eV, or 23% of r²SCAN+rVV10's value.", "zero_point_term_to_add_eV": {"r²SCAN+rVV10": 0.05}}, {"quantity": "reaction energy", "definition": "The energy of the path's end less that of the reactants apart. It's negative where the step releases energy. The product is the minimum in which this path ends, and may not be the lowest.", "eV": {"r²SCAN+rVV10": -2.04, "CCSD(T) on a cluster": -1.99, "HSE06-D3(BJ)": -1.77, "rev-vdW-DF2": -1.76, "RPBE": -1.28, "ωB97M-V on a cluster": -2.02}, "agreement": "The slab's 3 methods with dispersion agree on the sign, and span 0.28 eV, or 14% of r²SCAN+rVV10's value. RPBE, without dispersion, has the same sign as r²SCAN+rVV10.", "zero_point_term_to_add_eV": {"r²SCAN+rVV10": 0.05}}], "rate_constants": {"about": "log₁₀ of rates in s⁻¹ over one saddle at one site, by harmonic transition-state theory. Each takes its method's energies, and r²SCAN+rVV10's quantum vibrations of the atoms that the zero-point terms cover, with those under 50 cm⁻¹ raised to that. The spread is that of the methods with dispersion. It isn't the whole error, since tunnelling, other paths, anharmonic motion and the other atoms' entropy are left out. None is given where a barrier is too low for the theory, or from a molecule that the method binds by under 3kT. They haven't been checked against measurements, and aren't rates of growth or etching.", "tables": [{"of": "From the gas over the saddle. It's for a free site and an ideal gas at 1 Torr, and holds while adsorbed molecules mostly desorb again. None is given where they would mostly fill the site.", "rates": [{"celsius": 25, "log10_per_second": {"r²SCAN+rVV10": -15.8, "CCSD(T) on a cluster": -21.9, "HSE06-D3(BJ)": -18.7, "rev-vdW-DF2": -15.3, "RPBE": -21.0, "ωB97M-V on a cluster": -19.0}, "spread_in_decades": 6.6}, {"celsius": 250, "log10_per_second": {"r²SCAN+rVV10": -7.7, "CCSD(T) on a cluster": -11.1, "HSE06-D3(BJ)": -9.3, "rev-vdW-DF2": -7.4, "RPBE": -10.6, "ωB97M-V on a cluster": -9.5}, "spread_in_decades": 3.7}, {"celsius": 600, "log10_per_second": {"r²SCAN+rVV10": -3.2, "CCSD(T) on a cluster": -5.3, "HSE06-D3(BJ)": -4.2, "rev-vdW-DF2": -3.0, "RPBE": -5.0, "ωB97M-V on a cluster": -4.3}, "spread_in_decades": 2.3}]}, {"of": "From the adsorbed complex over the saddle. The molecule can desorb instead, so this doesn't rank gases by how readily they react.", "rates": [{"celsius": 25, "log10_per_second": {"r²SCAN+rVV10": -13.9, "CCSD(T) on a cluster": -18.1, "HSE06-D3(BJ)": -14.9, "rev-vdW-DF2": -12.1, "RPBE": null, "ωB97M-V on a cluster": -15.7}, "spread_in_decades": 6.0}, {"celsius": 250, "log10_per_second": {"r²SCAN+rVV10": -2.7, "CCSD(T) on a cluster": -5.1, "HSE06-D3(BJ)": -3.3, "rev-vdW-DF2": -1.7, "RPBE": null, "ωB97M-V on a cluster": -3.7}, "spread_in_decades": 3.4}, {"celsius": 600, "log10_per_second": {"r²SCAN+rVV10": 3.2, "CCSD(T) on a cluster": 1.8, "HSE06-D3(BJ)": 2.9, "rev-vdW-DF2": 3.9, "RPBE": null, "ωB97M-V on a cluster": 2.6}, "spread_in_decades": 2.1}]}, {"of": "Backwards from the path's end over the saddle.", "rates": [{"celsius": 25, "log10_per_second": {"r²SCAN+rVV10": -40.0, "CCSD(T) on a cluster": -45.2, "HSE06-D3(BJ)": -38.3, "rev-vdW-DF2": -34.8, "RPBE": -32.3, "ωB97M-V on a cluster": -42.8}, "spread_in_decades": 10.4}, {"celsius": 250, "log10_per_second": {"r²SCAN+rVV10": -17.0, "CCSD(T) on a cluster": -20.0, "HSE06-D3(BJ)": -16.1, "rev-vdW-DF2": -14.1, "RPBE": -12.6, "ωB97M-V on a cluster": -18.6}, "spread_in_decades": 5.9}, {"celsius": 600, "log10_per_second": {"r²SCAN+rVV10": -4.8, "CCSD(T) on a cluster": -6.6, "HSE06-D3(BJ)": -4.2, "rev-vdW-DF2": -3.0, "RPBE": -2.1, "ωB97M-V on a cluster": -5.7}, "spread_in_decades": 3.6}]}]}, "notes": ["A separate search over sites and conformers found no product of this equation alone that lies more than 0.05 eV below this path's."], "states": {"about": "All of these are r²SCAN+rVV10's, unless a key names another method. An atom's number is its place in the cell, and a bonded neighbour is any atom within about 1.3 times the sum of the covalent radii, which at a saddle can be a mere contact. Energies count from the surface before the step, with any arriving gas far away. An imaginary wavenumber is from DFT's curvature along a direction that the optimiser's model gave, so its size is roughly a lower limit. Stiff vibrations are the harmonic ones above 1300 cm⁻¹, of the atoms around the reacting bonds alone. A slab's gap and edges are those of the whole thin slab at its k-points, surface states and underside included, so they aren't the material's own. Those points omit Γ, so they can overstate even the slab's gap, and serve only to compare states. Where a molecule has no bound empty level, its LUMO is a state of its box. The dipole is the whole cell's, and is positive where its positive end is on top. Bader's charges are left out where their basins were doubtful, and on a slab with covalent bonds between like atoms, where their signs can mislead. Hirshfeld's are on another scale, and are usually several times smaller. ", "in_order": [{"state": "the surface before the step", "is": "a minimum", "lengths_Å": {"Si49–Si52": 2.41}, "bonded_neighbours_Å": {"Si49": "F73 1.59, O81 1.63, Si41 2.34, Si52 2.41", "Si52": "F76 1.60, Si44 2.35, Si43 2.37, Si49 2.41"}, "hirshfeld_charges_e": {"Si49": 0.33, "Si52": 0.19}, "gap_eV": {"r²SCAN+rVV10": 1.66, "HSE06-D3(BJ)": 2.1}, "band_edges_from_the_vacuum_eV": {"r²SCAN+rVV10": {"highest_filled": -6.86, "lowest_empty": -5.2}, "HSE06-D3(BJ)": {"highest_filled": -7.22, "lowest_empty": -5.11}}, "dipole_e_Å": -1.05}, {"state": "the arriving gas", "is": "a molecule of HF", "lengths_Å": {"F82–H83": 0.92}, "stiff_vibrations_per_cm": [4055], "bonded_neighbours_Å": {"F82": "H83 0.92", "H83": "F82 0.92"}, "hirshfeld_charges_e": {"F82": -0.22, "H83": 0.22}, "homo_lumo_gap_eV": {"r²SCAN+rVV10": 9.72, "HSE06-D3(BJ)": 10.73}}, {"state": "the adsorbed complex", "is": "a minimum off the path, the lowest that was found with the gas whole, which may lie at another site", "energy_eV": -0.47, "lengths_Å": {"F82–H83": 0.93, "H83–F74": 1.93, "F82–Si41": 3.07}, "stiff_vibrations_per_cm": [3834], "bonded_neighbours_Å": {"Si41": "Si50 2.32, Si37 2.34, Si49 2.34, Si34 2.37", "F74": "Si50 1.63", "F82": "H83 0.93", "H83": "F82 0.93"}, "hirshfeld_charges_e": {"Si41": -0.02, "F74": -0.17, "F82": -0.16, "H83": 0.18}, "gap_eV": {"r²SCAN+rVV10": 1.66, "HSE06-D3(BJ)": 2.11}, "dipole_e_Å": -0.9}, {"state": "the path's start", "is": "a minimum", "energy_eV": -0.4, "lengths_Å": {"Si49–F82": 2.97, "Si52–H83": 3.0, "F82–H83": 0.93, "Si49–Si52": 2.41}}, {"state": "the saddle", "is": "a saddle", "energy_eV": 1.16, "lengths_Å": {"Si49–F82": 1.96, "Si52–H83": 2.03, "F82–H83": 1.02, "Si49–Si52": 3.01}, "angles_deg": {"H83–F82–Si49": 82, "Si52–Si49–F82": 72, "F82–H83–Si52": 162, "Si49–Si52–H83": 44}, "imaginary_wavenumber_per_cm": 390, "stiff_vibrations_per_cm": [2263], "bonded_neighbours_Å": {"Si49": "F73 1.59, F82 1.96, O81 1.61, Si41 2.36", "Si52": "F76 1.62, Si44 2.35, Si43 2.38", "F82": "H83 1.02, Si49 1.96", "H83": "F82 1.02"}, "hirshfeld_charges_e": {"Si49": 0.39, "Si52": 0.15, "F82": -0.07, "H83": 0.1}, "gap_eV": {"r²SCAN+rVV10": 1.63, "HSE06-D3(BJ)": 2.09}, "dipole_e_Å": -0.94}, {"state": "the path's end", "is": "a minimum", "energy_eV": -2.04, "lengths_Å": {"Si49–F82": 1.58, "Si52–H83": 1.48, "F82–H83": 2.45, "Si49–Si52": 4.13}, "stiff_vibrations_per_cm": [2246], "bonded_neighbours_Å": {"Si49": "F82 1.58, F73 1.59, O81 1.61, Si41 2.30", "Si52": "H83 1.48, F76 1.61, Si43 2.34, Si44 2.36", "F82": "Si49 1.58", "H83": "Si52 1.48"}, "hirshfeld_charges_e": {"Si49": 0.46, "Si52": 0.26, "F82": -0.16, "H83": -0.06}, "gap_eV": {"r²SCAN+rVV10": 1.66, "HSE06-D3(BJ)": 2.12}, "dipole_e_Å": -0.96}]}, "structures": {"about": "Positions in Å of the reacting groups and the atoms that hold them, with the vacuum along +z. The minima and saddles are r²SCAN+rVV10's. The slab is periodic in its plane, so two bonded atoms may be printed a cell apart.", "the path's start": "Si41 4.22 6.77 13.72; Si43 4.00 1.45 13.76; Si44 6.79 4.13 13.72; Si49 3.57 5.10 15.23; Si52 5.02 3.21 14.96; F73 3.73 5.61 16.73; F76 5.51 2.69 16.42; O81 2.00 4.81 14.95; F82 2.83 2.80 16.96; H83 3.53 2.45 17.46", "the saddle": "Si41 4.24 6.74 13.72; Si43 4.03 1.47 13.77; Si44 6.77 4.14 13.71; Si49 3.27 5.47 15.46; Si52 5.12 3.14 15.05; F73 2.97 6.69 16.43; F76 5.90 2.40 16.27; O81 1.88 4.87 14.94; F82 3.30 4.40 17.10; H83 3.91 3.81 16.53", "the path's end": "Si41 4.21 6.87 13.66; Si43 4.00 1.38 13.71; Si44 6.75 4.13 13.74; Si49 3.03 5.95 15.41; Si52 5.46 2.64 15.05; F73 2.04 7.07 15.95; F76 6.53 1.58 15.63; O81 2.17 4.66 14.98; F82 3.96 5.55 16.62; H83 4.79 3.28 16.20"}, "run_times": ["relaxations with the learned potential PET-MAD and D3(BJ) (81 atoms): 60 s on 8 vCPUs (AMD EPYC).", "search for the step's paths with the learned potential PET-MAD and D3(BJ) (83 atoms): 1,554 s on 16 vCPUs (Intel Xeon).", "starts for a second search with the learned potential PET-MAD and D3(BJ) (83 atoms): 215 s on 8 vCPUs (Intel Xeon).", "searches for saddles and their ends with a learned potential, and not DFT (83 atoms): 81 s on one shared H100.", "single points on a second search's paths with the learned potential PET-MAD and D3(BJ) (83 atoms): 42 s on 4 vCPUs (AMD EPYC).", "search for the lowest product with the learned potential PET-MAD and D3(BJ) (83 atoms): 196 s on 16 vCPUs (Intel Xeon).", "first guesses at the step's saddles with the learned potential PET-MAD and D3(BJ) (83 atoms): 158 s on 16 vCPUs (Intel Xeon).", "relaxations with a learned potential, and not DFT (83 atoms): 33 s on one shared H100.", "checks of the proposed structures with the learned potential PET-MAD and D3(BJ) (83 atoms): 16 s on 8 vCPUs (Intel Xeon).", "single points of a molecule or a capped cluster in HSE06-D3(BJ), ωB97M-V, r²SCAN+rVV10, in a triple-zeta basis, in PySCF, 5 runs (2 to 21 atoms): 10 to 521 s each on 8 vCPUs (AMD EPYC).", "CCSD(T) of a molecule or a capped cluster in a triple-zeta basis, with MP2 in a quadruple-zeta one, in PySCF, 4 runs (19 to 21 atoms): 674 to 1,488 s each on 16 vCPUs (AMD EPYC).", "CCSD(T) of a molecule or a capped cluster in a triple-zeta basis, with MP2 in a quadruple-zeta one, in PySCF (2 atoms): 10 s on 8 vCPUs (AMD EPYC)."]}